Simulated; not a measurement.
{"formula": "LaRhO3", "space_group": "Pnma", "property": "surface energy and band edges", "of": {"face": "(0 1 0)", "termination": "half a plane of Rh, with O at 0.39 Å beneath it as cut"}, "method": {"name": "r²SCAN on a slab, with HSE06 for the band edges that are marked so", "program": "dft", "known_error": "In our tests on ten faces, ionisation energies were on average 0.4 eV off in HSE06 and 0.8 in r²SCAN, and up to 1.1 and 1.7 too low (MgO), and seven faces' affinities 0.3 and 0.4 eV off on average, and up to 0.9 and 1.2; the surface energy is untested."}, "notes": ["The band edges are the crystal's own, and leave out the face's states in the gap.", "The cut leaves half of one plane on each side, and a face that ends in a whole plane can have very different values.", "The cut breaks 18.9 Rh–O (2.05 to 2.08 Å) and 12.6 La–O (2.75 Å) bonds per nm², for the two new faces together.", "The slab is bare and stoichiometric. A learned potential (PET-OMat) chose its cut and starting positions, from which r²SCAN relaxed it, with its middle held. A reconstruction may have been missed."], "caution": "Some of these results are doubtful; see the notes after them.", "values": {"surface_energy_J_per_m2": 2.08, "ionisation_energy_eV": 5.81, "electron_affinity_eV": 4.97, "ionisation_energy_hse06_eV": 6.64, "electron_affinity_hse06_eV": 4.51, "gap_at_face_eV": 0.55, "empty_surface_states_below_conduction_bottom_eV": 0.29, "tensile_surface_stress_averaged_over_directions_N_per_m": -0.1, "outer_atoms_move_out_from_slab_middle_A": {"Rh": -0.27}}, "structure": {"cell": {"a": 5.751, "b": 7.904, "c": 5.516}, "sites": [["La", "4c", 0.0616, 0.25, 0.4843], ["Rh", "4a", 0, 0, 0], ["O", "4c", 0.4759, 0.25, 0.5966], ["O", "8d", 0.2004, 0.5493, 0.6951]], "relaxed_in": "r²SCAN", "starting_structure": "a measured one from the Crystallography Open Database", "slab": {"atoms": 120, "thickness_A": 23.7, "surface_cell": {"a": 5.75, "b": 11.03, "gamma": 90.0}}}, "ground_state": {"method": "r²SCAN", "program": "dft", "energy_above_hull_meV_per_atom": 0, "magnetic_order": "none"}, "notes_on_the_results": {"notes": ["Relaxing moves O atoms by up to 1.2 Å, so the values are of a face that has rearranged, and may no longer end as it was cut.", "The band edges in HSE06 rest on its gap for the crystal, of 2.13 eV. In our tests on eight semiconductors of Ru or Ir, HSE06's gaps were 0.3 eV wider than measured on average, and r²SCAN's were the nearer in six.", "Another cut of this face, which the learned potential puts about as low or lower, wasn't calculated to the end or failed a check.", "The remaining notes are on the crystal's structure and ground state.", "Learned potentials relaxed some other structures of this formula and put them higher, and DFT didn't calculate them, so one may still be lower.", "In our tests on compounds of Rh, Ir, Pd, Pt or Au with oxygen or a halogen, so narrow a gap in r²SCAN was typically 45 to 65% narrower than HSE06's, which may itself be too wide."]}, "run_times": {"this_property": ["The learned potential PET-OMat, first guess at the structure, which DFT may not use (20 atoms): 12 s on 4 vCPUs (AMD EPYC).", "The learned potential PET-OMat, screening and relaxations of candidate slabs, 3 runs (at most 128 atoms): from 94 s (1 face) to 7.3 min (13 faces) on 16 vCPUs, summing to 12 min.", "r²SCAN relaxation in a fixed cell, 6 runs (cell with vacuum): from 24 s (40 atoms, 12 k-points, 6 steps) to 1.7 min (120 atoms, 8 k-points, 5 steps) on 16 vCPUs (AMD EPYC), summing to 5.5 min.", "r²SCAN single point, 11 runs: from 10 s (40 atoms, 75 k-points) to 2.0 min (60 atoms, 100 k-points, cell with vacuum) on 16 vCPUs (AMD EPYC), summing to 7.8 min.", "r²SCAN single point, 5 runs: from 23 s (20 atoms, 140 k-points) to 34 s (40 atoms, 9 k-points, cell with vacuum) on 4 vCPUs (AMD EPYC), summing to 2.4 min.", "r²SCAN single point with band energies, 3 runs (cell with vacuum): from 80 s (60 atoms, 24 k-points, bands at 22 k-points) to 3.4 min (120 atoms, 15 k-points, bands at 18 k-points) on 16 vCPUs (AMD EPYC), summing to 6.1 min.", "r²SCAN single point with band energies, 2 runs (20 atoms, bands at 1 k-point): 16 s (64 k-points) and 17 s (90 k-points) on 4 vCPUs (AMD EPYC).", "HSE06 single point with band energies (20 atoms, 64 k-points, bands at 1 k-point): 45 s on 16 vCPUs (AMD EPYC).", "HSE06 single point, 3 runs (cell with vacuum): from 65 s (40 atoms, 9 k-points) to 4.4 min (80 atoms, 6 k-points) on 16 vCPUs (AMD EPYC), summing to 7.0 min.", "Together these used 11 vCPU-hours.", "These runs were for 4 cuts of its faces together."]}}